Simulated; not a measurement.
{"formula": "K2ScHCl6", "space_group": "C2/m", "property": "spin–orbit splittings at the band edges", "method": {"name": "r²SCAN with spin–orbit coupling", "program": "dft", "known_error": "In our tests on 11 semiconductors with no atom heavier than tellurium, r²SCAN's split-off energies were typically 5% under the measured ones (in Carrier and Wei, arXiv:cond-mat/0403409), while its gaps are usually too narrow, and its spin splittings have had only one test against measurement (Sakano et al., arXiv:1205.3005)."}, "notes": ["The bands, and so the gap, were made self-consistent with spin–orbit coupling, with no atom moved.", "The crystal has an inversion, which with time reversal keeps every level twofold, so no band's spins are split.", "Coordinates of k are in the reciprocal axes of the conventional cell.", "The remaining notes are on the crystal's structure and ground state.", "The gap of a halide in r²SCAN+rVV10 is typically 25 to 35% too narrow, by our tests."], "structure": {"cell": {"a": 9.184, "b": 11.162, "c": 6.6, "beta": 132.9}, "sites": [["K", "4g", 0, 0.2699, 0], ["Sc", "2c", 0, 0, 0.5], ["H", "2a", 0, 0, 0], ["Cl", "4h", 0, 0.2233, 0.5], ["Cl", "4i", 0.1748, 0, 0.0111], ["Cl", "4i", 0.3187, 0, 0.6344]], "relaxed_in": "r²SCAN+rVV10", "starting_structure": "a calculated one from the Alexandria database"}, "values": {"r²SCAN_gap_without_the_coupling_eV": 4.26, "r²SCAN_gap_with_the_coupling_eV": 4.26, "valence_top_at": "near k = (0, 0.5, 0)", "conduction_bottom_at": "zone-boundary point k = (0, 1, 0)", "valence_spin_splitting_meV": 0, "valence_spin_splitting_coefficient_α_eV_Å": 0, "conduction_spin_splitting_meV": 0, "conduction_spin_splitting_coefficient_α_eV_Å": 0}, "ground_state": {"method": "r²SCAN+rVV10", "program": "dft", "energy_above_hull_meV_per_atom": 34, "magnetic_order": "none"}, "notes_on_the_results": {"notes": ["Without the coupling, neither edge is a threefold level that lies clear of the other bands, so no split-off energy is given.", "The remaining notes are on the crystal's structure and ground state.", "The crystal's relaxation began in space group P-1 with 10 atoms in the primitive cell, and ended within 0.03 Å of the higher symmetry of space group C2/m."]}, "run_times": {"this_property": ["r²SCAN single point (10 atoms, 48 k-points): 11 s on 4 vCPUs (Intel Xeon).", "r²SCAN single point (10 atoms, 175 k-points): 14 s on 16 vCPUs (Intel Xeon).", "r²SCAN single point with band energies (10 atoms, 48 k-points, bands at 161 k-points): 16 s on 16 vCPUs (Intel Xeon).", "r²SCAN single point with band energies (10 atoms, 48 k-points, bands at 39 k-points): 14 s on 4 vCPUs (Intel Xeon).", "r²SCAN+SOC single point with band energies (10 atoms, 48 k-points, with a search for the band edges over many further k-points): 12 s on 16 vCPUs (Intel Xeon).", "Together these used 13 vCPU-minutes."]}}